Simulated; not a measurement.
{"film": "amorphous InGaZnO₄ of low density (4.75 g/cm³)", "defect": "one added H", "method": "Plane-wave PAW DFT in VASP 6.6.1, with the potentials In_d, Ga_d_GW, Zn, O and H, at 450 eV, in a periodic amorphous cell of about 72 metal atoms, made self-consistent at the one k-point (¼, ¼, ¼). Each run begins with a rough one in PBEsol, which in a charged cell gives a BRMIX warning, as it starts from neutral atoms. Every run is a single point at a structure that r²SCAN relaxed in our DFT code, in a cell that a learned potential had quenched. A defect's structure is a minimum from a search about one site. It needn't be the lowest there, nor its charge the stable one. The cell has one defect for about 100 O, and a uniform background cancels any charge. Its O are matched to the perfect film's by the least movement, which also names any vacant site, and a distance from the defect is from the nearest of that site and its H. The O K edge is the absorption of X-rays by one O's 1s electron, in the dipole approximation, as the mean of three polarisations. The cell is made self-consistent, without spin, with a whole 1s electron or half of one taken from that O and from the cell, in the meta-GGA r²SCAN or LAK. With that density held, the empty levels are found at four special k-points. A line's energy is its level, plus the cost in total energy of the whole hole in the same functional, plus one constant for each method, which puts crystalline ZnO's highest peak at 537.6 eV, the median of seven published spectra, which span 1.1 eV. Lines are Gaussians, 1 eV wide at half height, and there are no vibrations or excitations of a second electron. Everything is for 528 to 548 eV. The edge is where the cross-section first reaches 0.25 Mb, the mean energy is weighted by it, and a peak is a maximum that stands out by 3% of the highest. An initial-state shift is the depth of r²SCAN's 1s level with no hole, less the mean in the perfect cell. For that, the levels of the half of the atoms that lie furthest from the defect are aligned with the perfect cell's. The O is the hydroxyl's, or at a vacancy the one within 4 Å whose level the vacancy changes most, up or down. It's compared with the O at the same site of the perfect film. A film's spectrum would be the mean over all its O. The initial-state shifts aren't corrected for the charged defect's periodic images or background. In, Ga and Zn count as bonded to O within 2.65, 2.35 and 2.5 Å, and to H within 2.45, 2.2 and 2.25, and H to O within 1.3.", "film's_making": "The film is modelled by 8 cubic, periodic and stoichiometric cells of 168 atoms, with no surface and no hydrogen of their own. A learned potential cooled each from a melt, at 10 K/ps from 1,900 to 700 K, in a swollen box that it then released, which left it less dense, with wider voids. r²SCAN relaxed the cells to zero pressure, though a cube keeps a shear stress of about 1 GPa, and aged them: it put a vacancy (neutral, and +2) or a proton at each O, or a hydride beside each metal atom, relaxed, undid that and relaxed again, and kept any form that was over 0.04 eV lower with no O–O or metal–metal bond. A wider search can still find lower ones. A sputtered or ALD film isn't made so, and its structure may differ.", "known_errors": "At three sites in r²SCAN with a whole hole, a 3×3×3 mesh in place of the four k-points changed the cross-section by 1% on average, and moved the edge and peaks by at most 0.1 eV, though a faint peak can come or go. No larger cell was tried, and no second code has repeated a spectrum.", "lab_check": "Six measured peaks of crystalline β-Ga₂O₃, In₂O₃ and Mg(OH)₂ were compared with our nearest ones. On the scale that we had fixed beforehand, from the highest peaks of ZnO and MgO, r²SCAN's with a whole hole were 1.0 eV off on average, or 30% of the peaks' spacing, which misses our bar of 15%. That matched different peaks of MgO, so after seeing the spectra we set the scale here on ZnO alone. On it the miss is 0.5 eV (15%) with a whole hole in either functional, which is no fresh test. Half a hole does as well on the oxides, but gives no separate first peak in the hydroxide. The heights weren't checked, and we found no measured spectrum of a film like these or of a defect.", "series": "O K edges: added H atoms in amorphous InGaZnO₄ of low density (4.75 g/cm³)", "cell": {"name": "cell 4, site 97", "atoms_with_no_defect": "In24 Ga24 Zn24 O96", "side_Å": 13.71, "film's_density_g/cm³": 4.75}, "charge": "+1", "hydrogen_is": "a hydroxyl", "atoms_within_4_Å_of_the_defect_or_described_below,_by_their_numbers_in_this_cell,_xyz_in_Å": "H 168: 0.00 0.00 0.00; O 97: 0.38 -0.86 0.21; O 94: -2.04 -0.60 -1.37; In 18: 2.37 -0.73 0.73; In 13: -1.51 -2.11 -0.18; O 144: -2.68 1.73 0.39; O 76: -1.94 -1.95 1.84; O 89: 2.21 0.30 2.54; Zn 63: -1.62 -0.79 -3.19; O 130: 0.32 -1.42 -3.38; Zn 60: -3.59 0.32 -0.79; O 74: -0.20 -3.50 -1.14; Zn 71: 1.30 -1.02 3.46; O 116: 3.86 0.38 -0.04", "about_this_form": ["A wider search in r²SCAN has since found a lower form at this site and charge."], "O": "atom 97", "is": "a hydroxyl's O", "neighbours_(and_how_many_O_each_metal_has)": "In at 2.06 Å (4 O), In at 2.30 Å (5 O); H at 0.968 Å", "from_the_defect_Å": 0.97, "in_the_perfect_film": "Zn at 2.06 Å (4 O), In at 2.07 Å (4 O), In at 2.09 Å (5 O)", "moved_from_there_Å": 1.0, "initial-state_shift_in_r²SCAN_eV": 0.73, "of_which_the_change_from_the_perfect_film_eV": 0.74, "absorption_in_the_perfect_film": {"cross-section_in_Mb_at_every_0.5_eV_from_528_eV": {"r²SCAN, whole hole": "0.00 0.00 0.00 0.02 0.10 0.26 0.47 0.71 0.76 0.85 0.85 0.74 0.65 0.57 0.52 0.52 0.50 0.48 0.49 0.47 0.47 0.47 0.50 0.49 0.46 0.48 0.56 0.64 0.62 0.55 0.49 0.48 0.50 0.50 0.48 0.45 0.42 0.38 0.34 0.31 0.30", "r²SCAN, half a hole": "0.00 0.00 0.00 0.03 0.11 0.27 0.50 0.70 0.81 0.89 0.99 0.97 0.84 0.72 0.67 0.62 0.57 0.58 0.57 0.55 0.54 0.57 0.61 0.57 0.55 0.61 0.68 0.71 0.67 0.61 0.57 0.58 0.60 0.60 0.59 0.55 0.49 0.44 0.39 0.35 0.33", "LAK, whole hole": "0.00 0.00 0.00 0.05 0.18 0.30 0.50 0.70 0.81 0.87 0.78 0.65 0.58 0.57 0.56 0.52 0.48 0.46 0.44 0.44 0.45 0.46 0.46 0.47 0.46 0.49 0.57 0.60 0.55 0.50 0.47 0.49 0.50 0.49 0.47 0.44 0.40 0.36 0.33 0.30 0.29"}, "peaks_in_eV_(and_Mb)": {"r²SCAN, whole hole": "532.7 (0.87), 539.2 (0.50), 541.7 (0.64), 544.2 (0.50)", "r²SCAN, half a hole": "533.2 (1.00), 538.9 (0.61), 541.5 (0.71), 544.6 (0.60)", "LAK, whole hole": "532.4 (0.87), 541.4 (0.60), 544.0 (0.50)"}, "edge_eV": {"r²SCAN, whole hole": 530.48, "r²SCAN, half a hole": 530.45, "LAK, whole hole": 530.28}, "mean_energy_eV": {"r²SCAN, whole hole": 538.38, "r²SCAN, half a hole": 538.46, "LAK, whole hole": 538.28}}, "absorption_with_the_defect": {"cross-section_in_Mb_at_every_0.5_eV_from_528_eV": {"r²SCAN, whole hole": "0.00 0.00 0.00 0.00 0.00 0.00 0.00 0.05 0.18 0.28 0.34 0.42 0.63 1.04 1.42 1.49 1.15 0.73 0.55 0.57 0.61 0.63 0.64 0.71 0.75 0.69 0.59 0.50 0.46 0.46 0.47 0.49 0.48 0.44 0.40 0.42 0.44 0.48 0.53 0.49 0.41", "r²SCAN, half a hole": "0.00 0.00 0.00 0.00 0.00 0.00 0.00 0.03 0.11 0.26 0.38 0.41 0.45 0.52 0.60 0.73 0.97 1.07 0.90 0.83 0.86 0.85 0.79 0.84 0.94 0.95 0.84 0.68 0.60 0.58 0.61 0.61 0.56 0.49 0.47 0.48 0.53 0.62 0.65 0.58 0.50", "LAK, whole hole": "0.00 0.00 0.00 0.00 0.00 0.00 0.01 0.07 0.21 0.27 0.33 0.50 0.88 1.27 1.35 1.25 0.91 0.58 0.54 0.61 0.62 0.62 0.64 0.72 0.70 0.62 0.56 0.50 0.47 0.48 0.49 0.49 0.47 0.42 0.39 0.40 0.44 0.49 0.52 0.46 0.38"}, "peaks_in_eV_(and_Mb)": {"r²SCAN, whole hole": "535.3 (1.52), 539.9 (0.75), 547.1 (0.53)", "r²SCAN, half a hole": "536.4 (1.08), 538.2 (0.87), 540.3 (0.96), 543.3 (0.62), 546.8 (0.66)", "LAK, whole hole": "534.9 (1.35), 539.7 (0.73), 547.0 (0.52)"}, "edge_eV": {"r²SCAN, whole hole": 532.27, "r²SCAN, half a hole": 532.46, "LAK, whole hole": 532.19}, "mean_energy_eV": {"r²SCAN, whole hole": 539.2, "r²SCAN, half a hole": 539.99, "LAK, whole hole": 539.12}}, "change_from_the_perfect_film_eV": {"edge": {"r²SCAN, whole hole": 1.8, "r²SCAN, half a hole": 2.01, "LAK, whole hole": 1.91}, "mean energy": {"r²SCAN, whole hole": 0.82, "r²SCAN, half a hole": 1.53, "LAK, whole hole": 0.84}}, "run_times": ["r²SCAN ground state, with core levels and field gradients, in VASP, 2 runs (168 to 169 atoms): 566 to 793 s each on 16 vCPUs (AMD EPYC, Intel Xeon).", "r²SCAN single point with a core hole, and its absorption at that density, in VASP, 2 runs (168 to 169 atoms): 2,432 to 2,592 s each on 16 vCPUs (AMD EPYC).", "r²SCAN single point with half a core hole, and its absorption at that density, in VASP, 2 runs (168 to 169 atoms): 2,656 to 2,669 s each on 16 vCPUs (AMD EPYC).", "LAK single point with a core hole, and its absorption at that density, in VASP, 2 runs (168 to 169 atoms): 2,759 to 3,588 s each on 16 vCPUs (AMD EPYC, Intel Xeon).", "LAK ground state, with core levels and field gradients, in VASP, 2 runs (168 to 169 atoms): 1,022 to 1,324 s each on 16 vCPUs (AMD EPYC, Intel Xeon)."]}